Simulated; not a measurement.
{"formula": "BaBiF7", "space_group": "Pa-3", "property": "refractive index and optical absorption", "method": {"name": "r²SCAN by independent particles, moved to HSE06's gap, without excitons, local fields, phonons or spin–orbit coupling", "program": "dft", "known_error": "In our tests on 54 crystals with direct gaps over 1.2 eV, it missed the refractive index measured below the gap by 3% on average, while Abbe numbers were about a quarter too high, and absorption near the edge was often only half the measured."}, "notes": ["If p, d or f levels of Bi form a band edge, spin–orbit coupling mixes them, which can brighten a weak or forbidden transition, though not one that parity forbids.", "The onsets rest on HSE06's gap, which is too narrow in such halides, and leave out excitons, which lower a real edge and so take back part of that error. In our tests on five, that gap lay from 1.5 eV under the measured edge of absorption to 0.3 above it.", "The remaining notes are on the crystal's structure and ground state.", "The gap of a halide in r²SCAN is typically 25 to 35% too narrow, by our tests."], "values": {"refractive_index_at_long_wavelengths": 1.64, "electronic_permittivity": 2.68, "refractive_index_at_589_nm": 1.66, "abbe_number": 36, "onset_of_direct_absorption_at_1_per_μm_eV": 4.39, "onset_above_band_gap_eV": 0.12, "onset_of_direct_absorption_at_10_per_μm_eV": 4.82, "direct_absorption_at_589_nm_per_μm": 0, "efficiency_of_an_ideal_solar_cell_0.5_μm_thick_by_direct_absorption_percent": 0.0}, "structure": {"cell": {"a": 10.051}, "sites": [["Ba", "4a", 0, 0, 0], ["Ba", "4b", 0.5, 0.5, 0.5], ["Bi", "8c", 0.2225, 0.2225, 0.2225], ["F", "8c", 0.3396, 0.3396, 0.3396], ["F", "24d", 0.0466, 0.1158, 0.2552], ["F", "24d", 0.097, 0.1268, 0.7729]], "relaxed_in": "r²SCAN", "starting_structure": "a guess, made by putting other elements into another crystal's structure, and relaxing or resizing it with learned potentials"}, "ground_state": {"method": "r²SCAN", "program": "dft", "energy_above_hull_meV_per_atom": 0, "magnetic_order": "none"}, "notes_on_the_results": {"notes": ["Every transition is moved up by 1.43 eV, which makes the least direct gap 4.27 eV, as in HSE06. That is also its band gap.", "The transition across r²SCAN's least direct gap, at Γ, is forbidden or nearly so: its Kane energy 2|p|²/m is under 0.01 eV. The first transition at that point whose mean Kane energy is 1 eV or more lies 0.26 eV higher.", "Up to 11 eV, the mean ε₂, smoothed by 0.1 eV, has peaks of 1.5 at 5.3 eV, 1.0 at 5.9 eV and 5.6 at 8.4 eV."]}, "run_times": {"this_property": ["HSE06 single point with band energies (72 atoms, 2×2×2 k-mesh, bands at 1 k-point): 34 s on 32 vCPUs (AMD EPYC).", "r²SCAN single point with independent-particle optics (72 atoms, 3×3×3 k-mesh, 551 bands, k·p interpolation between the k-points): 55 s on 16 vCPUs (AMD EPYC).", "r²SCAN single point with independent-particle optics (72 atoms, 3×3×3 k-mesh, 1 k-point for the optics, 152 empty bands): 43 s on 16 vCPUs (Intel Xeon).", "Together these used 44 vCPU-minutes."]}}